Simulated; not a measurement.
{"formula": "Ca10V6O25", "space_group": "P-3", "property": "refractive index and optical absorption", "method": {"name": "r²SCAN by independent particles, moved to HSE06's gap, without excitons, local fields, phonons or spin–orbit coupling", "program": "dft", "known_error": "In our tests on 54 crystals with direct gaps over 1.2 eV, it missed the refractive index measured below the gap by 3% on average, while Abbe numbers were about a quarter too high, and absorption near the edge was often only half the measured."}, "notes": ["The onsets share the error of HSE06's gap. In our tests on 25 oxides of early transition metals to which it gave 2 to 4 eV, HSE06 missed the measured gap, mostly an edge of absorption, by 0.4 eV on average, and was usually too wide.", "The remaining notes are on the crystal's structure and ground state.", "In our tests on thirteen oxides of pentavalent V, the gap in r²SCAN was from 13% narrower than the measured one to 30% wider, and more often wider."], "caution": "The crystal's structure or ground state is in some doubt; see the notes after the results.", "values": {"refractive_index_at_long_wavelengths": 1.93, "electronic_permittivity": 3.74, "refractive_index_at_589_nm": 1.98, "refractive_index_at_589_nm_by_polarisation": {"across c": 1.99, "along c": 1.96}, "birefringence_at_long_wavelengths": 0.022, "birefringence_at_589_nm": 0.024, "abbe_number": 29, "onset_of_direct_absorption_at_1_per_μm_eV": 4.11, "onset_above_band_gap_eV": 0.11, "onset_of_direct_absorption_at_10_per_μm_eV": 5.54, "direct_absorption_at_589_nm_per_μm": 0, "efficiency_of_an_ideal_solar_cell_0.5_μm_thick_by_direct_absorption_percent": 0.0}, "structure": {"cell": {"a": 9.799, "c": 6.771}, "sites": [["Ca", "2d", "1/3", "2/3", 0.0164], ["Ca", "2d", "1/3", "2/3", 0.5208], ["Ca", "6g", 0.0122, 0.2411, 0.2288], ["V", "6g", 0.0273, 0.6255, 0.2596], ["O", "1a", 0, 0, 0], ["O", "6g", 0.0681, 0.7638, 0.4368], ["O", "6g", 0.1035, 0.7362, 0.052], ["O", "6g", 0.1297, 0.5256, 0.289], ["O", "6g", 0.1691, 0.4966, 0.7612]], "relaxed_in": "r²SCAN", "starting_structure": "a calculated one from the Materials Project"}, "ground_state": {"method": "r²SCAN", "program": "dft", "energy_above_hull_meV_per_atom": 24, "magnetic_order": "none"}, "notes_on_the_results": {"notes": ["Every transition is moved up by 1.17 eV, which makes the least direct gap 4.01 eV, as in HSE06. That is also its band gap, to within 0.02 eV.", "The transition across r²SCAN's least direct gap, at A, is forbidden or nearly so: its Kane energy 2|p|²/m is under 0.01 eV. The first transition at that point whose mean Kane energy is 1 eV or more lies 1.77 eV higher.", "The polarisations' onsets lie close together: their spread, from where one reaches 1 per μm to where all do, is 0.04 eV.", "Up to 11 eV, the mean ε₂, smoothed by 0.1 eV, has peaks of 0.55 at 4.4 eV, 4.7 at 6.0 eV and 5.4 at 8.9 eV.", "The remaining notes are on the crystal's structure and ground state.", "The crystal lies 24 meV per atom above another structure of this formula, one from the Materials Project in space group P-6."]}, "run_times": {"this_property": ["HSE06 single point (41 atoms, 24 k-points): 26 s on 32 vCPUs (AMD EPYC).", "r²SCAN single point with independent-particle optics (41 atoms, 36 k-points, 365 bands, k·p interpolation between the k-points): 48 s on 16 vCPUs (AMD EPYC).", "r²SCAN single point with independent-particle optics (41 atoms, 36 k-points, 1 k-point for the optics, 144 empty bands): 28 s on 16 vCPUs (AMD EPYC).", "Together these used 34 vCPU-minutes."]}}